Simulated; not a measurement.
{"what": "The least recoil energy that knocks HfF off a surface, as in sputtering and in the ion step of plasma atomic layer etching", "surface": "a rearranged form of bare monoclinic HfO₂(001), then modified (O replaced by 2 F: 12 in the cell, or 11.4 per nm²)", "kick": "It's given to the group HfF, led by its Hf, with ligands that it shared with its neighbours, along the outward normal. All its atoms get the same velocity, whereas a real collision usually hits one. Of a recoil of the Hf alone, only 90% would be the motion of the group as a whole, so its threshold could be quite different.", "series": "Other records change the material, its ending, the modifier, its coverage, the kicked atoms or the angle.", "method": "Born–Oppenheimer molecular dynamics in plane-wave PAW DFT, with r²SCAN in VASP, a cutoff of 400 eV and no dipole correction. It has Γ alone, Gaussian smearing of 0.08 eV, whose free energy it follows, and the PAW files F, Hf_pv and O.", "search": "The kicked atoms are given one common velocity, and the rest start still, at 0 K. Velocity Verlet moves them on VASP's forces, with no thermostat and a time step that keeps each move under about 0.1 Å. As bonds stretch, the electrons are solved again from spin-polarised starts, and a lower state is taken. A trial near the threshold then goes back to about where that state became the lower. The energy that it still gains is added to the outward motion of the kicked atoms and their ligands. A trial ends once the leading atom has turned back, or has come clear, with whatever it carries, by 2.5 Å more than the covalent radii's sum and at least 4 Å, or by 0.8 Å less once it's over the whole slab and pulled by under 0.2 eV/Å. One that does neither in 1.6 ps or 700 steps, or that nears the slab's next image, counts as not leaving. One that is clear counts as leaving if it has energy to spare. That is its kinetic energy along the normal, less the binding that remains and the numerical drift of the total energy, of which a hot molecule, or one with atoms that weren't kicked, is charged only its rise's share. The binding comes from the slab and the fragment calculated apart, each neutral and as it stands. Kicks are tried until one that takes it off and one that doesn't lie within 6%. That assumes that a stronger kick never does less, which can fail where the atom runs into others or can take them with it. Where that seemed likely, a weaker kick was tried too.", "limits": "This is one site and one direction, and counts only the first flight. What leaves is taken to be neutral, and the electrons stay in their lowest state that was found. Their total spin is free to change, which a real flight may be too quick for, and would then cost more. There are no vibrations, which would spread the threshold, and no spin–orbit coupling, which would lower it for a heavy open-shell atom. It isn't the ion energy at which sputtering begins, since an ion passes on only part of its energy, and that has to be turned outwards.", "check_against_measurements": "Three thresholds in r²SCAN were checked against electron-beam damage. A threshold's largest part is the energy to free an atom, which was checked by 24 elements' cohesive energies, without zero-point or spin–orbit terms. In r²SCAN those are a mean of 0.36 eV (6%) off, and the differences between elements 0.51 eV (25%), of which 94% have the right sign. The three thresholds meet the marks that were set beforehand, and those differences miss theirs, of 20%. Neither check has a surface of this sort, so it's unchecked.", "slab": "Hf₃₂F₂₄O₅₂, over 106 Å². The slab was cut from the bulk crystal, with 4 trilayers, of which the lowest is held. Its back is bare and relaxed. All that, and any count in its name, describes the surface as it was first made. A further search with nothing added, on learned potentials and then in DFT, found a rearranged form, which is the start here. Its energy against the first, in eV a cell, is -0.35 in r²SCAN+rVV10, -0.07 in RPBE and -0.15 in rev-vdW-DF2. Back bonds broken: 2 Hf–O. New ones: 2 Hf–O. A real surface needn't have this form. The modified layer is the lowest, in r²SCAN+rVV10 in our DFT code, of those that learned potentials proposed after 20,432 trial structures. A plasma leaves a layer that is less ordered, and often thicker. Its lattice is r²SCAN+rVV10's, from our DFT code. Its free atoms were relaxed in r²SCAN in VASP, to a largest force of 0.04 eV/Å.", "threshold_in_r²SCAN": {"eV": 21.0, "between_eV": [20.98, 22.13], "found": "where the spare energy vanishes, by interpolation", "the_Hf_leaves_just_above_it_as": "HfF₄"}, "the_kicked_atoms": {"about": "In r²SCAN, before the kick. Bonds are judged by distance, up to 1.25 times the covalent radii's sum, but none is counted between a compound's cations, and only one for an H on a non-metal. Bader's charges scatter by about 0.1 e between like atoms.", "kicked_mass_Da": 197.5, "depth_of_the_Hf_under_the_highest_atom_Å": 1.41, "bonds_to_the_rest_Å": {"Hf–O": [2.01, 2.06, 2.06], "Hf–F": [2.09, 2.13, 2.21], "F–Hf": [2.1]}, "bonds_within_the_group_Å": {"Hf–F": [2.08]}, "in_the_way": "Going straight, a kicked Hf would pass 1.70 Å from F 98. They're 2.21 Å apart at rest, and their covalent radii sum to 2.32. That atom is carried off too.", "Bader_charges_e": {"the_kicked_Hf": 2.72, "the_whole_group": 2.0, "mean_of_the_atoms_that_hold_it": {"F": -0.74, "Hf": 2.73, "O": -1.26}}, "the_slab's_gap_on_these_k_points_eV": 4.33}, "frozen_removal_energy": {"about": "The energy to take the kicked atoms far away with every atom frozen, theirs and the slab's, as single points on the r²SCAN structure. The slab and the free atoms are each neutral, and each the lowest that a few starting spins led to. The other methods start from r²SCAN's electronic states, and only rVV10 has long-range dispersion. Nothing relaxes, so it's more than a desorption energy.", "eV": {"r²SCAN": 22.86, "r²SCAN+rVV10": 23.28, "PBEsol": 22.45, "RPBE": 19.75, "HSE06": 22.79}, "the_methods": "agree that it costs energy", "spread_eV": 3.54, "spread_%_of_r²SCAN's": 15.5, "moments_in_r²SCAN_μB": {"free HfF": 1, "the slab that is left": 2.95}}, "trials_in_r²SCAN": [{"kick_eV": 20.98, "outcome": "HfF₄ comes clear, but would fall back", "after_fs": 623, "steps_calculated": 245, "highest_rise_of_the_group's_centre_Å": 8.72, "binding_that_remains_eV": 0.16, "spare_eV": -0.07, "drift_of_the_total_energy_%_of_the_kick": 6.2}, {"kick_eV": 22.13, "outcome": "HfF₄ leaves", "after_fs": 388, "steps_calculated": 164, "highest_rise_of_the_group's_centre_Å": 7.47, "binding_that_remains_eV": 0.08, "spare_eV": 1.13, "drift_of_the_total_energy_%_of_the_kick": 4.6}, {"kick_eV": 32.31, "outcome": "HfF₄ leaves", "after_fs": 181, "steps_calculated": 100, "highest_rise_of_the_group's_centre_Å": 6.49, "kinetic_energy_along_the_normal_eV": 11.61, "binding_that_remains_eV": 0.23, "spare_eV": 10.9, "drift_of_the_total_energy_%_of_the_kick": 2.0}], "the_slowest_flight_that_left": {"about": "In r²SCAN, after the kick of 22.13 eV. The rise, the kinetic energy and the pull are along the normal, for the centre of mass of the kicked atoms with any ligands that hung on them, less any that have broken away. Their moment is that within the PAW spheres, which hold only part of it.", "columns": ["fs", "rise_Å", "kinetic_energy_eV", "the_cell's_potential_energy_eV", "pull_back_eV_per_Å", "moment_μB"], "rows": [[12.87, 0.58, 19.25, 2.57, 8.01, 0.0], [23.47, 1.02, 15.69, 4.65, 7.5, 0.0], [37.64, 1.54, 12.16, 6.64, 6.48, 0.0], [53.61, 2.05, 8.75, 8.94, 6.75, 0.0], [71.78, 2.53, 6.05, 9.27, 3.57, 0.0], [92.08, 3.0, 4.97, 10.54, 1.92, 0.0], [117.57, 3.53, 4.01, 11.29, 1.5, 0.0], [142.71, 4.03, 4.24, 11.67, -0.41, 0.0], [169.12, 4.52, 2.45, 12.89, 4.41, 0.0], [202.34, 5.01, 2.26, 12.47, 2.59, 0.0], [242.0, 5.52, 2.03, 15.02, -2.34, 0.0], [278.97, 6.01, 1.62, 14.19, -0.61, 0.0], [313.66, 6.51, 2.0, 15.35, 2.08, 0.0], [351.0, 7.01, 2.21, 15.62, 0.63, 0.0]], "hardest_pull_eV_per_Å": 8.42, "at_a_rise_of_Å": 0.67, "as_HfF₄_comes_clear": {"angle_from_the_normal_deg": 32, "kinetic_energy_of_its_sideways_motion_eV": 0.66, "kinetic_energy_of_its_rotation_and_vibration_eV": 2.62, "kinetic_energy_of_the_slab_eV": 3.82, "largest_move_of_an_atom_of_the_slab_Å": 5.43}}, "tests_of_the_method": {"The frozen removal energy in r²SCAN on a shifted 2×2 mesh": {"eV": 22.87, "difference_eV": 0.01, "difference_%": 0.0}}, "structure": {"about": "In Å, with atoms counted from 0.", "cell": [[10.179, 0.0, 0.0], [0.0, 10.368, 0.0], [0.0, 0.0, 24.6]], "symbols": ["O", "O", "O", "O", "O", "O", "O", "O", "Hf", "Hf", "Hf", "Hf", "Hf", "Hf", "Hf", "Hf", "O", "O", "O", "O", "O", "O", "O", "O", "O", "O", "Hf", "Hf", "O", "O", "O", "O", "Hf", "Hf", "O", "O", "Hf", "Hf", "O", "F", "F", "F", "O", "O", "Hf", "Hf", "O", "O", "O", "O", "Hf", "Hf", "O", "O", "Hf", "Hf", "O", "F", "F", "F", "F", "F", "F", "O", "O", "Hf", "Hf", "O", "O", "O", "O", "Hf", "Hf", "O", "O", "Hf", "Hf", "O", "F", "F", "F", "F", "O", "O", "Hf", "Hf", "O", "O", "O", "O", "Hf", "Hf", "O", "O", "Hf", "Hf", "O", "F", "F", "F", "F", "F", "F", "F", "F", "F", "F", "F"], "positions": [[4.043, 3.686, 2.0], [4.043, 8.87, 2.0], [9.132, 3.686, 2.0], [9.132, 8.87, 2.0], [1.29, 1.035, 2.263], [1.29, 6.219, 2.263], [6.38, 1.035, 2.263], [6.38, 6.219, 2.263], [2.806, 4.949, 2.895], [2.806, 10.134, 2.895], [7.896, 4.949, 2.895], [7.896, 10.134, 2.895], [0.106, 2.399, 3.099], [0.106, 7.583, 3.099], [5.196, 2.399, 3.099], [5.196, 7.583, 3.099], [1.55, 3.67, 3.667], [1.55, 8.854, 3.667], [6.64, 3.67, 3.667], [6.64, 8.854, 3.667], [3.633, 1.3, 3.998], [3.633, 6.484, 3.998], [8.723, 1.3, 3.998], [8.723, 6.484, 3.998], [3.936, 3.981, 4.56], [0.788, 1.744, 5.085], [2.464, 2.874, 5.48], [4.746, 0.222, 5.797], [1.399, 4.442, 6.122], [3.175, 1.312, 6.773], [3.637, 3.828, 7.132], [0.352, 0.796, 7.748], [2.079, 5.041, 8.116], [4.334, 2.322, 8.392], [2.847, 1.375, 9.362], [6.218, -0.32, 10.141], [1.803, 1.343, 11.144], [4.883, -1.231, 11.329], [0.254, 2.267, 10.256], [6.249, 3.202, 8.162], [3.65, 4.025, 9.576], [5.849, 0.191, 12.532], [3.936, 9.165, 4.56], [0.788, 6.928, 5.085], [2.464, 8.058, 5.48], [4.746, 5.407, 5.797], [1.399, 9.626, 6.122], [3.175, 6.496, 6.773], [3.637, 9.013, 7.132], [0.352, 5.981, 7.748], [2.079, 10.225, 8.116], [4.334, 7.506, 8.392], [2.847, 6.559, 9.362], [6.218, 4.865, 10.141], [1.803, 6.527, 11.144], [4.883, 3.953, 11.329], [0.254, 7.451, 10.256], [6.249, 8.387, 8.162], [3.65, 9.209, 9.576], [3.385, 5.28, 11.835], [3.255, 2.693, 11.809], [5.849, 5.376, 12.532], [5.986, 2.782, 12.551], [9.025, 3.981, 4.56], [5.877, 1.744, 5.085], [7.554, 2.874, 5.48], [9.835, 0.222, 5.797], [6.489, 4.442, 6.122], [8.265, 1.312, 6.773], [8.727, 3.828, 7.132], [5.442, 0.796, 7.748], [7.169, 5.041, 8.116], [9.423, 2.322, 8.392], [7.937, 1.375, 9.362], [11.307, -0.32, 10.141], [6.893, 1.343, 11.144], [9.972, -1.231, 11.329], [5.343, 2.267, 10.256], [11.339, 3.202, 8.162], [8.739, 4.025, 9.576], [8.474, 0.096, 11.835], [8.345, -2.491, 11.809], [9.025, 9.165, 4.56], [5.877, 6.928, 5.085], [7.554, 8.058, 5.48], [9.835, 5.407, 5.797], [6.489, 9.626, 6.122], [8.265, 6.496, 6.773], [8.727, 9.013, 7.132], [5.442, 5.981, 7.748], [7.169, 10.225, 8.116], [9.423, 7.506, 8.392], [7.937, 6.559, 9.362], [11.307, 4.865, 10.141], [6.893, 6.527, 11.144], [9.972, 3.953, 11.329], [5.343, 7.451, 10.256], [11.339, 8.386, 8.162], [11.075, 2.782, 12.551], [3.385, 0.096, 11.835], [8.345, 2.693, 11.809], [10.939, 5.376, 12.532], [8.474, 5.28, 11.835], [11.075, -2.402, 12.551], [10.939, 0.191, 12.532], [3.255, -2.491, 11.809], [8.739, -1.16, 9.576], [5.986, -2.402, 12.551]], "held_atoms": [0, 1, 2, 3, 4, 5, 6, 7, 8, 9, 10, 11, 12, 13, 14, 15, 16, 17, 18, 19, 20, 21, 22, 23], "kicked_atoms": [36, 104], "direction_of_the_kick": [0, 0, 1], "moves_of_over_0.2_Å_by_the_end_of_the_trial_at_22.13_eV": {"O 28": [-0.18, 0.05, 0.15], "O 30": [-0.14, 0.15, 0.12], "O 31": [0.03, 0.33, 0.03], "Hf 32": [-0.14, 0.16, 0.05], "Hf 33": [0.03, 0.2, 0.08], "O 35": [-0.36, 0.24, -0.02], "Hf 36": [-0.5, -1.96, 7.44], "O 38": [-0.29, 0.02, 0.12], "F 39": [0.06, 0.26, 0.32], "F 40": [-0.13, 0.13, 0.17], "F 41": [-0.46, 0.29, 0.01], "O 46": [-0.13, -0.07, 0.2], "O 48": [0.01, 0.05, 0.22], "O 49": [-0.06, 0.41, 0.22], "Hf 50": [0.14, 0.36, 0.04], "O 53": [0.0, 0.21, 0.13], "Hf 55": [-0.04, 0.34, 0.01], "O 56": [-0.04, 0.23, 0.51], "F 57": [-0.18, 0.13, 0.42], "F 58": [-0.27, 0.05, 0.29], "F 59": [-0.13, 0.07, 0.33], "F 60": [-2.11, -2.04, 5.54], "F 61": [-0.06, 0.42, 0.17], "F 62": [-0.28, 0.26, 0.02], "O 64": [0.13, -0.16, -0.12], "Hf 66": [0.02, 0.07, 0.21], "O 67": [-0.21, -0.16, 0.1], "O 69": [0.02, 0.2, 0.04], "O 70": [0.0, 0.24, -0.12], "Hf 71": [0.08, 0.18, 0.08], "Hf 72": [-0.11, 0.12, 0.23], "O 73": [-0.15, 0.03, 0.18], "O 74": [-1.77, -1.36, 4.95], "Hf 75": [-0.21, 0.08, 0.04], "Hf 76": [-0.32, -0.6, 2.0], "O 77": [-0.2, 0.25, 0.11], "F 78": [-0.22, 0.4, 0.43], "F 79": [-0.22, 0.07, 0.12], "F 80": [0.29, -0.39, 0.67], "F 81": [-0.01, -0.73, 1.12], "O 82": [-0.07, 0.09, 0.17], "Hf 85": [-0.17, 0.13, 0.01], "O 86": [-0.15, -0.13, 0.21], "O 87": [-0.25, 0.03, -0.1], "O 88": [-0.03, 0.14, 0.22], "Hf 91": [0.09, 0.42, 0.51], "O 92": [0.1, 0.11, 0.21], "O 93": [-0.09, 0.09, 0.8], "Hf 94": [0.08, 0.17, 0.13], "Hf 95": [-0.12, -0.27, 0.33], "O 96": [-0.22, -0.02, 0.37], "F 97": [-0.31, 0.93, 0.78], "F 98": [-1.44, -4.07, 6.23], "F 99": [-0.84, -1.76, 5.61], "F 100": [-0.39, -0.02, 0.35], "F 101": [-0.15, -2.37, 0.56], "F 103": [0.23, -0.73, 0.54], "F 104": [1.08, -0.6, 7.75], "F 105": [-0.03, 0.41, 0.46], "F 106": [-0.5, 0.04, 0.28], "F 107": [0.72, 0.73, -0.52]}}, "run_times": ["r²SCAN relaxation in VASP (108 atoms): 1,301 s on 32 vCPUs (AMD EPYC).", "single point in VASP (r²SCAN), 7 runs (103 to 108 atoms): 94 to 1,586 s each on 32 vCPUs (AMD EPYC, Intel Xeon).", "single points of a free atom or molecule in VASP, in several spin states (r²SCAN), 4 runs (2 to 5 atoms): 97 to 824 s each on 16 vCPUs (AMD EPYC).", "a leg of a r²SCAN trajectory in VASP, 9 runs (108 atoms): 1,511 to 4,795 s each on 32 vCPUs (AMD EPYC, Intel Xeon).", "single points in VASP (r²SCAN, r²SCAN+rVV10, PBEsol, RPBE), 2 runs (106 to 108 atoms): 211 to 949 s each on 32 vCPUs (AMD EPYC).", "single points of a free atom or molecule in VASP, in several spin states (r²SCAN, r²SCAN+rVV10, PBEsol, RPBE) (2 atoms): 143 s on 16 vCPUs (Intel Xeon).", "r²SCAN single point in VASP, with Bader's charges by critic2 (108 atoms): 147 s on 32 vCPUs (Intel Xeon).", "single points in VASP (r²SCAN, HSE06), 2 runs (106 to 108 atoms): 953 to 2,858 s each on 32 vCPUs (AMD EPYC).", "single points of a free atom or molecule in VASP, in several spin states (r²SCAN, HSE06) (2 atoms): 207 s on 16 vCPUs (AMD EPYC)."]}